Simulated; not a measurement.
{"material": "amorphous SiO₂/largely crystalline HfO₂ with an oxide layer of Ti, at 3.6×10¹⁴ cations/cm²", "family": "thinner and thicker dipole layers between amorphous silica and largely crystalline hafnia", "design": {"dopant": "Ti", "codopant": null, "share": 50, "cations": 4}, "added_cations_1e14_per_cm2": {"Ti": 3.63}, "method": "Learned potentials made this structure. NEP89 quenched the two films, and PET-MAD relaxed them, and then, with every mass set to 25 u, melted the middle of the stack at 5000 K, held it at 3200 K for 4.5 ps, cooled it to 1400 K in 9 ps and then to 100 K, and relaxed it. r²SCAN at 500 eV (PAW, Γ point, dipole correction) then relaxed it for up to 12 steps, towards 0.12 eV/Å. Atoms tagged 0 stayed where the potentials put them, and those tagged 2 moved as one body. The undoped stacks' and crystalline oxides' values were calculated beforehand in the DFT code, with the same PAW files. A threshold shift is the vacuum step of a blank, which is the same stack with a layer of HfO₂, less this stack's. The blank's layer has as many cations as this one. What HSE06 adds to the blank is taken from a blank with eight. No cell was tested for whether bonds still join the silica to the hafnia.", "check_against_measurements": "At this dose the method failed its check. With La, Al and Y, mean shifts from the blank were 0.165 V off, where predicting no shift gives 0.166, though the three came out in the measured order. From the stack with no layer, which wasn't the check's zero, they were 0.05 V off. The measured values were interpolated or scaled from other doses, and the other elements and quantities are unchecked at this one. Measured with Ti alone, in other stacks: about +0.25 V for 1 nm of its oxide (Maeng et al., Applied Physics Letters 96, 082905, 2010).", "limits": "There is no silicon channel, gate metal or fixed charge, and the layer was put at the interface by hand. The potentials have no explicit long-range electrostatics. PET-MAD's energies favour large dipoles more than r²SCAN's do, so it probably exaggerates differences between layers. The slab's free faces can set its gap. The melt's height is fixed by an assumed volume for each oxide, which the added thickness mostly repeats.", "note": "This is one small glass. Its step scatters from glass to glass by 0.6 to 1.2 V, depending on the layer, so only the mean of many is a prediction. A state's shares are as the DFT code divides it among the atoms, and another division would give other shares.", "zero_of_the_shifts": "The blank only adds HfO₂ to HfO₂, which should shift nothing, yet its vacuum step lies 0.21 ± 0.05 V from that of the stack with no layer, for an unknown cause. So the zero of these shifts is unsure by about that much, and those from the blank were mostly more negative than the measured ones. This layer's mean shift is negative from the blank and positive from the stack with no layer, so the calculation doesn't show which way it moves a threshold.", "threshold_shift_of_all_cells_V": {"mean": -0.083, "standard_error": 0.065, "cells": 126, "mean_from_the_stack_with_no_layer": 0.122}, "r2SCAN": {"vacuum_step_hafnia_less_silica_eV": -1.644, "slab_gap_eV": 2.792, "highest_filled_state_shares": {"Si": 0.0, "O": 0.94, "Hf": 0.05, "Ti": 0.01}, "lowest_empty_state_shares": {"Si": 0.0, "O": 0.18, "Hf": 0.01, "Ti": 0.8}, "threshold_shift_V": 0.577, "largest_force_left_eV_per_angstrom": 0.095, "dopants": {"Ti": {"effective_coordination_number": 4.28, "oxygen_bond_angstrom": 1.872, "share_of_its_oxygens_on_Si": 0.47, "share_of_its_oxygens_on_Hf": 0.47}}, "Si_O_Si_bridges": 39, "oxygens_on_one_Si": 18, "O_O_bonds": 0}, "structure_from_the_learned_potentials": {"cell_angstrom": [10.5, 10.5, 28.0], "elements": "Si Si Si O O Si O Si O O O O O Si O Si O Si O O O Si O O Si O O O O O Si Si Si O Si Si O Si O O O O Si O Si O O O O O Si Si O O O Si Si O O O Si O O Si O O O O O O O O Hf O O O Hf O O O O O O O O O O O Hf Hf O O O O Hf O Hf Hf Hf Hf Hf O O O O Hf O Hf O Hf Hf O O O O Hf O O Hf O Hf Hf Hf O O Hf Hf O Hf Hf O O O O Hf O O O O O O O O O Ti O O Ti Ti Ti O O O O O O", "tags": "100000100111101010100010000011111100110000011010001111111110111101101000122212212212222111111221112121211212122211211122211221112212212111221221111111111111", "positions_angstrom": [[4.583, 6.721, 11.936], [4.351, 6.326, 8.909], [2.448, 8.462, 8.06], [2.838, 4.144, 6.22], [7.627, 9.33, 5.362], [5.653, 1.527, 7.809], [5.125, 0.837, 9.131], [7.677, 0.293, 6.056], [6.146, 0.677, 6.49], [1.085, 4.94, 10.792], [9.188, 5.15, 11.986], [3.984, 6.398, 10.463], [5.965, 7.585, 11.976], [7.079, 5.138, 6.162], [7.564, 9.679, 11.171], [1.261, 4.443, 6.47], [0.711, 6.505, 13.021], [0.442, 7.311, 6.41], [4.852, 9.453, 10.772], [1.574, 8.473, 6.676], [0.241, 3.421, 5.668], [9.214, 2.897, 5.985], [9.386, 4.034, 9.715], [8.537, 1.519, 5.326], [8.112, 7.9, 5.992], [5.745, 7.101, 8.75], [7.882, 7.853, 7.613], [10.353, 6.924, 7.861], [3.759, 3.212, 10.633], [9.894, 0.18, 14.561], [10.447, 7.849, 9.275], [9.029, 10.189, 10.606], [8.298, 4.804, 10.67], [10.259, 7.082, 10.649], [7.291, 6.694, 8.602], [4.309, 4.074, 6.898], [5.92, 9.919, 13.208], [9.095, 9.729, 15.555], [3.362, 9.729, 8.408], [4.557, 2.524, 7.211], [8.149, 4.062, 5.601], [8.451, 0.153, 7.474], [8.473, 1.536, 8.343], [9.464, 9.114, 9.467], [4.025, 10.367, 9.739], [7.405, 5.312, 7.754], [1.452, 8.419, 9.314], [3.285, 7.091, 7.974], [7.002, 2.208, 8.412], [9.685, 7.836, 5.558], [6.131, 9.201, 11.77], [0.113, 5.913, 11.68], [7.892, 6.268, 10.019], [3.387, 7.446, 12.726], [4.922, 2.521, 12.904], [0.855, 3.102, 15.809], [2.517, 2.198, 10.89], [8.904, 1.116, 9.836], [10.139, 10.463, 11.766], [4.376, 4.826, 8.333], [2.891, 8.318, 13.974], [4.912, 5.256, 12.539], [6.946, 3.967, 10.971], [0.518, 3.983, 9.587], [0.984, 4.418, 8.089], [2.877, 0.663, 10.521], [2.178, 2.057, 12.508], [9.368, 2.627, 7.583], [5.09, 9.548, 16.871], [7.318, 6.586, 5.428], [1.026, 5.926, 5.832], [5.529, 4.662, 5.973], [3.734, 7.863, 16.806], [3.786, 6.374, 20.852], [6.274, 1.128, 22.611], [3.787, 9.874, 20.854], [8.141, 4.464, 16.295], [6.316, 6.374, 20.654], [1.069, 6.37, 20.675], [8.96, 5.453, 14.872], [6.273, 4.626, 22.608], [3.474, 1.12, 22.672], [7.138, 1.063, 17.924], [8.714, 8.122, 22.674], [1.028, 4.621, 22.631], [6.274, 8.131, 22.604], [9.043, 2.867, 20.86], [4.542, 1.075, 15.02], [6.183, 9.975, 18.477], [6.267, 6.558, 18.52], [7.473, 8.39, 18.368], [2.575, 4.517, 19.232], [5.472, 4.726, 18.953], [6.316, 9.881, 20.65], [2.325, 6.371, 22.255], [9.831, 9.766, 17.08], [1.52, 6.042, 18.6], [0.807, 0.55, 13.252], [10.161, 1.119, 21.154], [9.932, 2.89, 18.382], [7.566, 9.872, 22.239], [4.933, 8.043, 18.957], [1.07, 9.872, 20.674], [7.98, 6.064, 17.489], [4.189, 3.062, 17.429], [2.325, 2.87, 22.254], [5.321, 6.491, 16.695], [10.158, 4.619, 21.157], [10.335, 8.077, 19.088], [7.566, 6.372, 22.241], [2.325, 9.871, 22.255], [9.043, 9.87, 20.858], [2.206, 8.237, 18.074], [3.785, 3.946, 14.965], [6.318, 2.87, 20.652], [2.871, 2.576, 18.803], [7.482, 9.99, 15.53], [10.205, 1.059, 19.081], [7.566, 2.868, 22.24], [3.474, 8.121, 22.671], [4.905, 4.624, 21.135], [0.255, 6.318, 14.944], [9.212, 7.711, 17.49], [1.07, 2.866, 20.672], [3.789, 2.873, 20.856], [0.932, 9.877, 18.538], [6.155, 2.778, 18.314], [1.211, 2.56, 9.989], [4.904, 8.125, 21.133], [4.906, 1.124, 21.134], [3.023, 5.857, 17.099], [1.029, 8.123, 22.632], [8.712, 4.618, 22.672], [10.398, 4.693, 19.079], [10.159, 8.122, 21.157], [8.074, 3.516, 18.203], [2.311, 0.697, 18.396], [1.549, 1.937, 14.897], [1.03, 1.123, 22.632], [8.716, 1.118, 22.673], [1.332, 2.975, 17.39], [9.044, 6.371, 20.862], [3.472, 4.623, 22.67], [9.371, 8.094, 15.401], [4.404, 4.681, 16.507], [1.084, 4.524, 15.141], [4.866, 1.26, 19.089], [5.221, 3.724, 11.636], [5.621, 10.086, 15.015], [3.576, 2.34, 14.149], [2.088, 9.633, 13.493], [0.204, 6.373, 17.044], [4.235, 8.682, 14.852], [6.254, 3.898, 16.363], [9.719, 3.008, 16.252], [2.119, 7.566, 15.199]]}, "structure_after_r2SCAN": {"cell_angstrom": [10.5, 10.5, 28.0], "elements": "Si Si Si O O Si O Si O O O O O Si O Si O Si O O O Si O O Si O O O O O Si Si Si O Si Si O Si O O O O Si O Si O O O O O Si Si O O O Si Si O O O Si O O Si O O O O O O O O Hf O O O Hf O O O O O O O O O O O Hf Hf O O O O Hf O Hf Hf Hf Hf Hf O O O O Hf O Hf O Hf Hf O O O O Hf O O Hf O Hf Hf Hf O O Hf Hf O Hf Hf O O O O Hf O O O O O O O O O Ti O O Ti Ti Ti O O O O O O", "tags": "100000100111101010100010000011111100110000011010001111111110111101101000122212212212222111111221112121211212122211211122211221112212212111221221111111111111", "positions_angstrom": [[4.547, 6.618, 11.948], [4.351, 6.326, 8.909], [2.448, 8.462, 8.06], [2.838, 4.144, 6.22], [7.627, 9.33, 5.362], [5.653, 1.527, 7.809], [5.143, 0.818, 9.132], [7.677, 0.293, 6.056], [6.146, 0.677, 6.49], [1.063, 4.907, 10.8], [9.154, 5.114, 11.97], [3.979, 6.326, 10.462], [5.91, 7.506, 11.976], [7.079, 5.138, 6.162], [7.527, 9.615, 11.191], [1.261, 4.443, 6.47], [0.645, 6.4, 13.066], [0.442, 7.311, 6.41], [4.838, 9.421, 10.769], [1.574, 8.473, 6.676], [0.241, 3.421, 5.668], [9.214, 2.897, 5.985], [9.374, 4.005, 9.707], [8.537, 1.519, 5.326], [8.112, 7.9, 5.992], [5.745, 7.101, 8.75], [7.882, 7.853, 7.613], [10.353, 6.924, 7.861], [3.716, 3.169, 10.708], [9.82, -0.116, 14.569], [10.45, 7.836, 9.284], [8.98, 10.15, 10.61], [8.269, 4.766, 10.653], [10.274, 7.068, 10.664], [7.291, 6.694, 8.602], [4.309, 4.074, 6.898], [5.846, 9.793, 13.234], [8.993, 9.452, 15.564], [3.362, 9.729, 8.408], [4.557, 2.524, 7.211], [8.149, 4.062, 5.601], [8.451, 0.153, 7.474], [8.473, 1.536, 8.343], [9.444, 9.083, 9.476], [4.035, 10.352, 9.733], [7.405, 5.312, 7.754], [1.452, 8.413, 9.316], [3.285, 7.091, 7.974], [7.002, 2.208, 8.412], [9.685, 7.836, 5.558], [6.091, 9.121, 11.777], [0.081, 5.874, 11.68], [7.884, 6.242, 10.016], [3.31, 7.286, 12.726], [4.917, 2.415, 12.955], [0.74, 2.858, 15.829], [2.472, 2.139, 10.92], [8.856, 1.084, 9.845], [10.084, 10.417, 11.775], [4.376, 4.826, 8.333], [2.79, 8.111, 13.996], [4.897, 5.16, 12.569], [6.924, 3.915, 10.965], [0.508, 3.961, 9.582], [0.984, 4.418, 8.089], [2.88, 0.636, 10.505], [2.13, 1.922, 12.531], [9.368, 2.627, 7.583], [4.963, 9.29, 16.897], [7.318, 6.586, 5.428], [1.026, 5.926, 5.832], [5.529, 4.662, 5.973], [3.606, 7.607, 16.827], [3.645, 6.078, 20.889], [6.132, 0.832, 22.648], [3.645, 9.578, 20.89], [8.019, 4.177, 16.313], [6.174, 6.078, 20.691], [0.927, 6.074, 20.712], [8.851, 5.17, 14.897], [6.131, 4.329, 22.645], [3.333, 0.824, 22.708], [6.985, 0.763, 17.953], [8.572, 7.826, 22.711], [0.887, 4.325, 22.668], [6.132, 7.834, 22.641], [8.902, 2.571, 20.896], [4.429, 0.852, 15.03], [6.041, 9.678, 18.515], [6.143, 6.272, 18.55], [7.337, 8.098, 18.395], [2.438, 4.224, 19.267], [5.343, 4.436, 18.98], [6.174, 9.585, 20.687], [2.184, 6.075, 22.291], [9.726, 9.481, 17.089], [1.381, 5.753, 18.632], [0.742, 0.378, 13.305], [10.019, 0.823, 21.191], [9.822, 2.597, 18.404], [7.425, 9.576, 22.276], [4.806, 7.753, 18.996], [0.929, 9.576, 20.71], [7.86, 5.766, 17.532], [4.071, 2.786, 17.451], [2.184, 2.574, 22.291], [5.195, 6.228, 16.731], [10.016, 4.323, 21.194], [10.183, 7.783, 19.116], [7.425, 6.076, 22.278], [2.184, 9.575, 22.292], [8.901, 9.574, 20.894], [2.081, 7.972, 18.107], [3.666, 3.726, 15.0], [6.176, 2.574, 20.688], [2.759, 2.286, 18.824], [7.381, 9.73, 15.549], [10.049, 0.766, 19.116], [7.424, 2.572, 22.277], [3.332, 7.825, 22.708], [4.763, 4.328, 21.172], [0.125, 6.064, 14.958], [9.072, 7.424, 17.504], [0.929, 2.569, 20.709], [3.647, 2.576, 20.892], [0.788, 9.589, 18.571], [6.035, 2.492, 18.342], [1.192, 2.534, 9.994], [4.762, 7.829, 21.17], [4.764, 0.828, 21.171], [2.901, 5.597, 17.147], [0.888, 7.827, 22.668], [8.571, 4.322, 22.709], [10.261, 4.402, 19.106], [10.018, 7.826, 21.193], [7.957, 3.195, 18.207], [2.14, 0.429, 18.414], [1.438, 1.706, 14.907], [0.888, 0.827, 22.668], [8.574, 0.822, 22.71], [1.222, 2.719, 17.403], [8.902, 6.075, 20.899], [3.331, 4.327, 22.706], [9.234, 7.811, 15.416], [4.284, 4.43, 16.562], [0.966, 4.274, 15.144], [4.717, 0.987, 19.125], [5.21, 3.63, 11.675], [5.514, 9.857, 15.041], [3.53, 2.149, 14.133], [2.004, 9.443, 13.525], [0.086, 6.107, 17.057], [4.148, 8.455, 14.866], [6.128, 3.634, 16.39], [9.611, 2.733, 16.261], [2.031, 7.342, 15.224]]}, "run_times": ["melt and quench of 2 cells with the learned potential PET-MAD, 64 runs (156 atoms): 2,020 to 5,730 s each on 4 vCPUs (AMD EPYC, Intel Xeon).", "r²SCAN relaxation, 128 runs (156 atoms): 102 to 724 s each on 16 vCPUs (AMD EPYC, Intel Xeon).", "HSE06 single point, 4 runs (156 atoms): 364 to 575 s each on 16 vCPUs (AMD EPYC)."]}